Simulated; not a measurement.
{"formula": "Mg2MoRu", "space_group": "P4mm", "property": "Mössbauer parameters", "of": {"nucleus": "99Ru"}, "method": {"name": "r²SCAN", "program": "dft", "known_error": "In our tests its isomer shifts missed 11 measured ones by 0.06 mm/s on average, of a range of 1.9."}, "notes": ["The parameters are for atoms at rest. Velocities are for the γ ray of 89.4 keV. The coupling is eQVzz, for the excited level's tabulated quadrupole moment Q of +231 mb (Stone, IAEA, INDC(NDS)-0833, 2021).", "The isomer shift is against Ru metal, from the density at the nucleus by a straight line that is fitted to the measured shifts of 11 sites. Four of those are complex ions, which we calculated in salts of our own choice. We haven't compared this nucleus's calculated couplings with measured ones."], "structure": {"cell": {"a": 3.076, "c": 7.186}, "sites": [["Mg", "1a", 0, 0, 0], ["Mg", "1b", 0.5, 0.5, 0.306], ["Mo", "1a", 0, 0, 0.5685], ["Ru", "1b", 0.5, 0.5, 0.7584]], "relaxed_in": "r²SCAN", "starting_structure": "a calculated one from the Alexandria database"}, "values": {"sites": {"Ru": {"isomer_shift_mm_per_s": -0.06, "quadrupole_coupling_mm_per_s": -0.29, "Vzz_1e21_V_per_m2": -3.71, "asymmetry": 0, "Vzz_axis": "along c"}}}, "ground_state": {"method": "r²SCAN", "program": "dft", "energy_above_hull_meV_per_atom": 85, "magnetic_order": "none"}, "notes_on_the_results": {"notes": ["By Löwdin's projections, Ru's d orbitals hold 7.54 electrons, and dxy + dx²−y² − (dxz + dyz)/2 − dz² is −0.14, with z along the axis of Vzz. These counts move charge from anions to cations, so they compare only between sites with like neighbours, and to about 0.03 electron. A positive imbalance makes Vzz more positive, but uneven p orbitals, which aren't counted, often outweigh it."]}, "run_times": {"this_property": ["r²SCAN single point with electric field gradients (4 atoms, 14,256 k-points): 38 s on 16 vCPUs (Intel Xeon).", "r²SCAN single point with electric field gradients (4 atoms, 5,776 k-points): 47 s on 4 vCPUs (Intel Xeon).", "r²SCAN single point (4 atoms, 3,072 k-points): 37 s on 4 vCPUs (Intel Xeon).", "Together these used 16 vCPU-minutes."]}}